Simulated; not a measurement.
{"formula": "Ba3AlS4Br", "space_group": "Pnma", "property": "effective masses", "method": {"name": "r²SCAN+rVV10 without spin–orbit coupling or phonons, as the bare bands' conductivity masses, averaged over each edge's carriers at 300 K", "program": "The DFT code and BoltzTraP2 26.3.1", "known_error": "In our tests against HSE06 with spin–orbit coupling, r²SCAN's mean masses were 8% off for the electrons of 12 semiconductors and 13% off for the holes of nine, which were mostly too light."}, "notes": ["A carrier's mass is the harmonic mean over directions.", "The distance to the next band is the least at one k-point, among the states within 0.1 eV of the edge.", "Spin–orbit coupling splits a degenerate valence top, and can make the holes' density-of-states mass lighter.", "Coordinates of k are in the reciprocal axes of the conventional cell.", "The remaining notes are on the crystal's structure and ground state.", "The gap in r²SCAN+rVV10 is typically 20 to 30% too narrow, by our tests."], "values": {"electron_mass_mₑ": 0.79, "electron_masses_by_direction_mₑ": {"along c": 0.7, "along a": 0.78, "along b": 0.92}, "electron_density_of_states_mass_mₑ": 0.76, "effective_density_of_conduction_states_at_300_K_per_cm3": 1.7e+19, "conduction_bottom_at": "Γ", "distance_to_the_next_conduction_band_eV": 0.18, "hole_mass_mₑ": 1.6, "hole_masses_by_direction_mₑ": {"along b": 0.97, "along c": 1.5, "along a": 6.3}, "hole_density_of_states_mass_mₑ": 3.4, "effective_density_of_valence_states_at_300_K_per_cm3": 1.6e+20, "valence_top_at": "zone-boundary point k = (0.5, 0, 0.5)", "distance_to_the_next_valence_band_eV": 0.0}, "structure": {"cell": {"a": 12.35, "b": 9.621, "c": 8.473}, "sites": [["Ba", "4c", 0.0261, 0.25, 0.0864], ["Ba", "8d", 0.164, 0.0213, 0.5897], ["Al", "4c", 0.3945, 0.25, 0.8102], ["S", "4c", 0.2167, 0.25, 0.8621], ["S", "4c", 0.4915, 0.25, 0.0338], ["S", "8d", 0.0714, 0.5514, 0.1881], ["Br", "4c", 0.2673, 0.25, 0.33]], "relaxed_in": "r²SCAN+rVV10", "starting_structure": "a measured one from the Crystallography Open Database"}, "ground_state": {"method": "r²SCAN+rVV10", "program": "dft", "energy_above_hull_meV_per_atom": 0, "magnetic_order": "none"}, "notes_on_the_results": {"notes": ["Two bands meet at the valence top, to within 5 meV."]}, "run_times": {"this_property": ["r²SCAN+rVV10 single point with band energies, 7 runs (36 atoms, 12 k-points): from 9 s (bands at 1 k-point) to 2.1 min (bands at 320 k-points) on 16 vCPUs (AMD EPYC), summing to 7.3 min.", "BoltzTraP2, band interpolation and Boltzmann transport (36 atoms, 13 bands, 400 irreducible k-points): 6 s on 4 vCPUs (Intel Xeon).", "Together these used 1.9 vCPU-hours."]}}